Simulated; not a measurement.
{"formula": "Mg5Rh4In", "space_group": "P4/mmm", "property": "relaxed structure and formation energy", "method": {"name": "r²SCAN", "program": "dft", "known_error": "On alloys and other crystals with few anions or none in our tests, it missed measured formation enthalpies by 0.05 eV per atom and volumes by 1.5% on average. Its competing phases and elements may have used any of our builds. Put on one zero, their energies agreed within 0.13 meV per atom in nine of ten, but about one magnetic run in fifty ended in another state."}, "notes": ["A learned potential took the relaxation's first steps, and DFT finished it. No distortion of lower symmetry was looked for, except any that an order of spins or orbitals brings, so the crystal may be unstable against one.", "The hull is built from a list of measured and predicted phases of these elements, in the same method. Most of those were relaxed by a learned potential and then loosely by DFT, which in a few left the potential's cell as it was.", "In our tests the cohesive energies of 22 transition metals missed by 0.4 eV per atom on average, and a compound carries its elements' errors in proportion.", "The states at the Fermi level are averaged over about 0.1 eV.", "A label such as Mg1 counts that element's sites, in the structure's order.", "The formation energy is relative to hcp Mg, fcc Rh and tetragonal In.", "Our list of phases has no other structure of this formula, so none was compared."], "values": {"formation_energy_eV_per_atom": -0.43, "energy_above_hull_meV_per_atom": 68, "cohesive_energy_eV_per_atom": 3.7, "band_gap_eV": 0.0, "states_at_fermi_level_per_eV_per_atom": 0.41, "unenhanced_sommerfeld_coefficient_mJ_per_K2_per_mol_of_atoms": 0.96, "density_g_per_cm3": 6.68, "volume_Å3_per_atom": 16.12, "magnetic_order": "none", "dimensions_of_bonding": 3, "is_polar": false, "nearest_neighbours_Å": {"Mg–Rh": 2.64, "Mg–In": 3.1}, "neighbours": {"Mg1": "8 Rh at 2.69 Å and 6 Mg (2 at 3.02 and 4 at 3.14 Å)", "Mg2": "8 Rh (4 at 2.69 and 4 at 2.71 Å) and 6 Mg (1 at 2.97, 1 at 3.02 and 4 at 3.14 Å)", "Mg3": "4 Rh at 2.64 Å, 5 Mg (1 at 2.97 and 4 at 3.14 Å) and 4 In at 3.10 Å", "Rh1": "8 Mg at 2.69 Å and 6 Rh (1 at 3.02, 1 at 3.06 and 4 at 3.14 Å)", "Rh2": "8 Mg (4 at 2.64 and 4 at 2.71 Å) and 5 Rh (1 at 3.06 and 4 at 3.14 Å)", "In": "8 Mg at 3.10 Å and 4 In at 3.14 Å"}, "shortest_distances_of_other_pairs_Å": {"Rh–In": 3.58}, "lowest_mixture_of_other_formulas": [{"formula": "Mg2Rh", "space_group": "I4/mmm", "share_of_atoms": 0.6, "formation_energy_eV_per_atom": -0.429, "structure_is_from": "the Materials Project"}, {"formula": "MgRh2In", "space_group": "Fm-3m", "share_of_atoms": 0.4, "formation_energy_eV_per_atom": -0.602, "structure_is_from": "the Materials Project"}], "energy_above_that_mixture_meV_per_atom": 68}, "structure": {"cell": {"a": 3.145, "c": 16.299}, "sites": [["Mg", "1a", 0, 0, 0], ["Mg", "2g", 0, 0, 0.1851], ["Mg", "2g", 0, 0, 0.3671], ["Rh", "2h", 0.5, 0.5, 0.0926], ["Rh", "2h", 0.5, 0.5, 0.2802], ["In", "1d", 0.5, 0.5, 0.5]], "relaxed_in": "r²SCAN", "before_relaxation": {"source": "a calculated one from the Alexandria database", "space_group": "P4/mmm", "cell": {"a": 3.174, "c": 16.482}, "sites": [["Mg", "1a", 0, 0, 0], ["Mg", "2g", 0, 0, 0.1848], ["Mg", "2g", 0, 0, 0.3656], ["Rh", "2h", 0.5, 0.5, 0.0925], ["Rh", "2h", 0.5, 0.5, 0.28], ["In", "1d", 0.5, 0.5, 0.5]]}}, "notes_on_the_results": {"notes": ["No lower state came from starting with parallel spins."]}, "run_times": {"relaxation_and_ground_state": ["The learned potential PET-MAD, first guess at the structure, which DFT may not use (10 atoms): 12 s on 4 vCPUs (AMD EPYC).", "r²SCAN single point, 5 runs (10 atoms): from 8 s (256 k-points, light settings) to 15 s (256 k-points, spin-polarised, light settings) on 4 vCPUs (AMD EPYC), summing to 59 s.", "r²SCAN relaxation, 2 runs (10 atoms): 10 s (288 k-points, 5 steps) and 11 s (512 k-points, 6 steps) on 16 vCPUs (AMD EPYC).", "r²SCAN single point with band energies (10 atoms, 324 k-points, bands at 162 k-points): 8 s on 16 vCPUs (AMD EPYC).", "Together these used 12 vCPU-minutes."]}}